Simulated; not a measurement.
{"formula": "LaOF", "space_group": "P4/nmm", "property": "point defect", "of": {"defect": "Mg on La's site"}, "method": {"name": "HSE06 supercell at one k-point, with the atoms held where r²SCAN left them after a search in PBEsol, and corrected for its size", "program": "VASP 6.6.1, with our DFT code for the band gap and the permittivities, and pydefect 0.10.1 for the correction", "known_error": "Only two deep acceptors' levels were checked, which were 0.06 and 0.13 eV deeper than measured; it binds localised holes less deeply than our study in r²SCAN, by up to 2 eV in the widest gaps."}, "notes": ["Charges from +1 to −1 were calculated, in a supercell of 48 atoms whose images lie 10.0 Å apart. There, at one mean-value k-point, away from Γ, VASP relaxed six defect structures with PBEsol, and then, with r²SCAN, the best at each charge that the defect held. A relaxation stops, often at its first step in the second functional, once it is predicted to gain under 4 meV more in the first or 8 meV in the second, and that gain is counted. One that runs out of steps may have up to 50 meV left. The size correction (after Kumagai and Oba) uses a static permittivity of 11.1 to 15.7 by axis.", "The remaining notes are on the crystal's structure and ground state.", "The gap in r²SCAN is typically 20 to 30% too narrow, by our tests."], "caution": "Some of these results are doubtful; see the notes after them.", "values": {"host_band_gap_eV": 6.36, "stable_charges": [0, -1], "further_charges_may_be_stable": true, "transition_levels": [{"charges": "0/-1", "above_valence_band_eV": 0.79, "below_conduction_band_eV": 5.58}]}, "structure": {"origin_choice": 2, "cell": {"a": 4.076, "c": 5.827}, "sites": [["La", "2c", 0.25, 0.25, 0.2156], ["O", "2a", 0.75, 0.25, 0], ["F", "2b", 0.75, 0.25, 0.5]], "relaxed_in": "r²SCAN", "starting_structure": "a calculated one from the Materials Project"}, "ground_state": {"method": "r²SCAN", "program": "our DFT code", "energy_above_hull_meV_per_atom": 0, "magnetic_order": "none"}, "notes_on_the_results": {"notes": ["VASP then ran HSE06 on two of the defect's structures and on the perfect cell, with the atoms held. Those are the states that were stable in r²SCAN or might become so, and the hybrid hasn't tested any other charge. The valence-band top is the perfect cell's highest level, moved by r²SCAN's step from its k-point to the true top, and the gap of 6.4 eV is HSE06's by our DFT code.", "As the Fermi level rises through the gap, the defect's charge goes from 0 to −1. (0/−1) lies 0.79 eV above the valence-band top and 5.58 eV below the conduction-band bottom. No positive state was found to be stable in the gap (but no starting structure put a second hole into the first one's distortion).", "Counting from the valence-band top, the study from r²SCAN's energies, in the same gap, has (0/−1) at 1.26 eV. That study's energy at a charge of 0 isn't plain r²SCAN's, whose self-interaction tends to spread a carrier. The trapped hole's energy is taken from its orbital, as calculated in the same structure without that carrier.", "At a charge of −1, it has 4 O at 2.04 Å, where La had 4 O at 2.39 Å and 4 F at 2.63 Å (of which 4 F are now 3.35 to 3.41 Å away), and lies 0.8 Å off the site. At a charge of 0, with one unpaired electron and 91% of the atoms' spin on two O, it has 4 O at 2.00 to 2.03 Å, where La had 4 O at 2.39 Å and 4 F at 2.63 Å (of which 4 F are now 3.11 to 3.42 Å away), and lies 0.7 Å off the site.", "With self-interaction taken out, the study in r²SCAN traps a hole 1.26 eV from the valence-band top, at a charge of 0. Methods can differ by half an eV or more on such a carrier, even on one structure.", "Much of the conduction-band bottom lies on La, whose 4f levels r²SCAN misplaces, so the defect's levels are less sure than usual.", "Places off the site weren't searched at a charge of −1, and so small an ion may lie lower at one. Only the nearest neighbours are listed, so longer bonds may be left out.", "HSE06 often makes so wide a gap too narrow, by a few tenths of an eV or, in the widest, by over 2 eV, so levels may lie further from one edge or both than is given, and one just inside the true gap may be missed."]}, "run_times": {"this_property": ["Our DFT code, r²SCAN single point (6 atoms, 96 k-points): 8 s on 4 vCPUs (Intel Xeon).", "Our DFT code, HSE06 single point with band energies (6 atoms, 64 k-points, bands at 4 k-points): 23 s on 16 vCPUs (AMD EPYC).", "Our DFT code, r²SCAN single point with band energies (6 atoms, 245 k-points, bands at 4 k-points): 9 s on 4 vCPUs (Intel Xeon).", "Our DFT code, r²SCAN DFPT Γ-point phonons, permittivity and Born charges with their ground state (6 atoms, 96 k-points, further k-points of its own for the field's response): 34 s on 4 vCPUs (Intel Xeon).", "pydefect, finite-size charge corrections, 14 runs: 2 to 3 s each on 4 vCPUs, summing to 37 s.", "Its runs, timed or not, include those on the perfect crystal, and the semilocal search for the defect's structures."]}}